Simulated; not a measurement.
{"material": "amorphous In₂Ti₂O₇ on 4H-SiC", "family": "amorphous insulators on GaN and silicon carbide", "design": {"channel": "4H-SiC", "host": "Ti", "guest": "In", "share": 0.5, "nitrogen": 0}, "what": "one periodic stack of amorphous In₂Ti₂O₇ and 4H-SiC(0001), with two interfaces", "formula": "In18Ti18C120H24O75Si120", "method": "Quenched from the melt with the learned potential PET-MAD, and partly relaxed in r²SCAN with the channel's inner planes held. The barriers use this stack's line-up, HSE06 edges for the channel, and dielectric-dependent PBE0 edges for the vibrating glass. The channel is two mirrored halves, whose backs are capped with hydrogen and face each other across a gap.", "check_against_measurements": {"summary": "Barriers for holes were compared with 18 photoemission values from three groups, mostly of simple oxides on GaN. A change of insulator within one group's values was 0.63 eV off, against 1.03 eV for predicting no change, but among the metal oxides alone it was hardly better than predicting no change. Barriers for electrons failed the same check (1.6 eV off, no better than no change), and oxynitrides, the interface's own dipole and the other properties are unchecked.", "properties": {"barrier for holes": {"bar": "missed, with an error in a change of 0.63 eV, where 0.5 was allowed and predicting no change gives 1.03", "least_change_taken_as_resolved": "0.65 eV"}}, "failed": {"barrier for electrons": "an error in a change of 1.63 eV, against a bar of 0.50 and 1.60 for predicting no change"}}, "known_limit": "Against 12 measured cases on GaN and SiC, ten of this method's conduction edges were within about 0.8 eV, as often high as low. MgO's was about 3 eV too low, and that of an oxide of Al and Ti 1.5 eV too high. So a change in the barrier for electrons between insulators was no better than predicting none.", "caveats": ["By our own rule, a cell is partly crystallised if its cations' strongest Bragg peak is over half a perfect crystal's. Glassy ones have 0.15 to 0.4 of it, and some lie between.", "The hybrid's gaps of these glasses can miss those of real films by about 2 eV either way. Silica's is 9.9 eV against a measured 8.9 (Afanas'ev and Stesmans, 2000), and MgO's barriers on GaN are 2.3 eV for holes and 0.1 for electrons, against a measured 1.2 and 2.8 (Supardan and colleagues, 2019)."], "quench_ps": 13.8, "partly_crystallised": false, "strongest_bragg_peak_of_the_cations": 0.299, "barriers_ev": {"electrons": -0.617, "holes": 1.885}, "r2scan_gap_at_one_k_point_ev": 1.74, "largest_force_left_ev_angstrom": 0.364, "structure_from_learned_potential": {"lattice_angstrom": [[9.228, 5.328, 0.0], [-9.228, 5.328, 0.0], [0.0, 0.0, 43.659]], "sites_fractional": [["Si", 0.9951, 0.5018, 0.6289], ["Si", 0.165, 0.8369, 0.6289], ["Si", 0.0017, 0.0075, 0.6272], ["Si", 0.1691, 0.3438, 0.6286], ["Si", 0.3323, 0.6732, 0.6272], ["Si", 0.3321, 0.1706, 0.6277], ["Si", 0.5068, 0.5082, 0.6303], ["Si", 0.6605, 0.8372, 0.6272], ["Si", 0.4988, 0.0051, 0.6266], ["Si", 0.6641, 0.3351, 0.6279], ["Si", 0.8337, 0.6749, 0.6286], ["Si", 0.8319, 0.1717, 0.6293], ["C", 0.163, 0.6681, 0.6139], ["C", 0.3314, 0.0035, 0.6133], ["C", 0.1678, 0.1748, 0.6136], ["C", 0.3378, 0.5072, 0.6145], ["C", 0.4968, 0.8377, 0.6123], ["C", 0.4994, 0.3381, 0.6141], ["C", 0.6673, 0.6729, 0.6136], ["C", 0.8314, 0.004, 0.6141], ["C", 0.6669, 0.1704, 0.6131], ["C", 0.8308, 0.5044, 0.614], ["C", 0.0003, 0.8389, 0.6135], ["C", 0.9992, 0.3372, 0.6142], ["Si", 0.1656, 0.6666, 0.5705], ["Si", 0.3327, 0.0004, 0.5702], ["Si", 0.1669, 0.1683, 0.5703], ["Si", 0.3345, 0.5011, 0.5707], ["Si", 0.4993, 0.8339, 0.5696], ["Si", 0.5, 0.3345, 0.5706], ["Si", 0.6667, 0.6674, 0.5704], ["Si", 0.8329, 0.0007, 0.5705], ["Si", 0.667, 0.1674, 0.5701], ["Si", 0.8329, 0.5008, 0.5706], ["Si", 0.9999, 0.834, 0.5704], ["Si", 0.9997, 0.3339, 0.5707], ["C", 0.1667, 0.5, 0.5557], ["C", 0.3333, 0.8333, 0.5557], ["C", 0.1667, 1.0, 0.5557], ["C", 0.3333, 0.3333, 0.5557], ["C", 0.5, 0.6667, 0.5557], ["C", 0.5, 0.1667, 0.5557], ["C", 0.6667, 0.5, 0.5557], ["C", 0.8333, 0.8333, 0.5557], ["C", 0.6667, 1.0, 0.5557], ["C", 0.8333, 0.3333, 0.5557], ["C", 0.0, 0.6667, 0.5557], ["C", 0.0, 0.1667, 0.5557], ["Si", 0.1667, 0.5, 0.5124], ["Si", 0.3333, 0.8333, 0.5124], ["Si", 0.1667, 1.0, 0.5124], ["Si", 0.3333, 0.3333, 0.5124], ["Si", 0.5, 0.6667, 0.5124], ["Si", 0.5, 0.1667, 0.5124], ["Si", 0.6667, 0.5, 0.5124], ["Si", 0.8333, 0.8333, 0.5124], ["Si", 0.6667, 1.0, 0.5124], ["Si", 0.8333, 0.3333, 0.5124], ["Si", 0.0, 0.6667, 0.5124], ["Si", 0.0, 0.1667, 0.5124], ["C", 0.1667, 0.6667, 0.4979], ["C", 0.3333, 0.0, 0.4979], ["C", 0.1667, 0.1667, 0.4979], ["C", 0.3333, 0.5, 0.4979], ["C", 0.5, 0.8333, 0.4979], ["C", 0.5, 0.3333, 0.4979], ["C", 0.6667, 0.6667, 0.4979], ["C", 0.8333, 0.0, 0.4979], ["C", 0.6667, 0.1667, 0.4979], ["C", 0.8333, 0.5, 0.4979], ["C", 0.0, 0.8333, 0.4979], ["C", 0.0, 0.3333, 0.4979], ["Si", 0.1667, 0.6667, 0.4547], ["Si", 0.3333, 0.0, 0.4547], ["Si", 0.1667, 0.1667, 0.4547], ["Si", 0.3333, 0.5, 0.4547], ["Si", 0.5, 0.8333, 0.4547], ["Si", 0.5, 0.3333, 0.4547], ["Si", 0.6667, 0.6667, 0.4547], ["Si", 0.8333, 0.0, 0.4547], ["Si", 0.6667, 0.1667, 0.4547], ["Si", 0.8333, 0.5, 0.4547], ["Si", 0.0, 0.8333, 0.4547], ["Si", 0.0, 0.3333, 0.4547], ["C", 1.0, 0.5, 0.4404], ["C", 0.1667, 0.8333, 0.4404], ["C", 0.0, 0.0, 0.4404], ["C", 0.1667, 0.3333, 0.4404], ["C", 0.3333, 0.6667, 0.4404], ["C", 0.3333, 0.1667, 0.4404], ["C", 0.5, 0.5, 0.4404], ["C", 0.6667, 0.8333, 0.4404], ["C", 0.5, 1.0, 0.4404], ["C", 0.6667, 0.3333, 0.4404], ["C", 0.8333, 0.6667, 0.4404], ["C", 0.8333, 0.1667, 0.4404], ["Si", 1.0, 0.5, 0.397], ["Si", 0.1667, 0.8333, 0.397], ["Si", 0.0, 0.0, 0.397], ["Si", 0.1667, 0.3333, 0.397], ["Si", 0.3333, 0.6667, 0.397], ["Si", 0.3333, 0.1667, 0.397], ["Si", 0.5, 0.5, 0.397], ["Si", 0.6667, 0.8333, 0.397], ["Si", 0.5, 1.0, 0.397], ["Si", 0.6667, 0.3333, 0.397], ["Si", 0.8333, 0.6667, 0.397], ["Si", 0.8333, 0.1667, 0.397], ["C", 0.1667, 0.6667, 0.3826], ["C", 0.3333, 0.0, 0.3826], ["C", 0.1667, 0.1667, 0.3826], ["C", 0.3333, 0.5, 0.3826], ["C", 0.5, 0.8333, 0.3826], ["C", 0.5, 0.3333, 0.3826], ["C", 0.6667, 0.6667, 0.3826], ["C", 0.8333, 0.0, 0.3826], ["C", 0.6667, 0.1667, 0.3826], ["C", 0.8333, 0.5, 0.3826], ["C", 0.0, 0.8333, 0.3826], ["C", 0.0, 0.3333, 0.3826], ["H", 0.1667, 0.6667, 0.3581], ["H", 0.3333, 0.0, 0.3581], ["H", 0.1667, 0.1667, 0.3581], ["H", 0.3333, 0.5, 0.3581], ["H", 0.5, 0.8333, 0.3581], ["H", 0.5, 0.3333, 0.3581], ["H", 0.6667, 0.6667, 0.3581], ["H", 0.8333, 0.0, 0.3581], ["H", 0.6667, 0.1667, 0.3581], ["H", 0.8333, 0.5, 0.3581], ["H", 0.0, 0.8333, 0.3581], ["H", 0.0, 0.3333, 0.3581], ["Si", 0.004, 0.4994, 0.0007], ["Si", 0.1671, 0.8325, 0.0007], ["Si", 0.9998, 0.9956, 0.9981], ["Si", 0.1669, 0.331, 0.0009], ["Si", 0.3341, 0.6666, 0.0004], ["Si", 0.3377, 0.1655, 0.001], ["Si", 0.5016, 0.4977, 0.9991], ["Si", 0.6665, 0.8318, 0.0005], ["Si", 0.5, 0.9988, 0.9996], ["Si", 0.6698, 0.3304, 0.9985], ["Si", 0.8333, 0.6619, 0.9986], ["Si", 0.839, 0.1689, 0.9994], ["C", 0.168, 0.6666, 0.0149], ["C", 0.3343, 0.9981, 0.0148], ["C", 0.1675, 0.1637, 0.0137], ["C", 0.335, 0.4993, 0.0137], ["C", 0.5, 0.8328, 0.0143], ["C", 0.5042, 0.3332, 0.0142], ["C", 0.6671, 0.6646, 0.0138], ["C", 0.8355, 1.0, 0.0134], ["C", 0.6689, 0.1645, 0.0135], ["C", 0.8351, 0.4966, 0.0139], ["C", 0.9993, 0.8306, 0.0137], ["C", 0.0024, 0.3329, 0.015], ["Si", 0.1667, 0.6667, 0.0579], ["Si", 0.3335, 0.9997, 0.0579], ["Si", 0.1664, 0.1658, 0.0573], ["Si", 0.3339, 0.5, 0.0574], ["Si", 0.4999, 0.8333, 0.0576], ["Si", 0.5013, 0.3337, 0.0574], ["Si", 0.6667, 0.666, 0.0572], ["Si", 0.834, 0.0002, 0.0571], ["Si", 0.6671, 0.1665, 0.0572], ["Si", 0.8334, 0.4993, 0.0572], ["Si", 0.9996, 0.8329, 0.0572], ["Si", 0.0001, 0.3332, 0.0579], ["C", 0.1667, 0.5, 0.072], ["C", 0.3333, 0.8333, 0.072], ["C", 0.1667, 1.0, 0.072], ["C", 0.3333, 0.3333, 0.072], ["C", 0.5, 0.6667, 0.072], ["C", 0.5, 0.1667, 0.072], ["C", 0.6667, 0.5, 0.072], ["C", 0.8333, 0.8333, 0.072], ["C", 0.6667, 1.0, 0.072], ["C", 0.8333, 0.3333, 0.072], ["C", 0.0, 0.6667, 0.072], ["C", 0.0, 0.1667, 0.072], ["Si", 0.1667, 0.5, 0.1153], ["Si", 0.3333, 0.8333, 0.1153], ["Si", 0.1667, 1.0, 0.1153], ["Si", 0.3333, 0.3333, 0.1153], ["Si", 0.5, 0.6667, 0.1153], ["Si", 0.5, 0.1667, 0.1153], ["Si", 0.6667, 0.5, 0.1153], ["Si", 0.8333, 0.8333, 0.1153], ["Si", 0.6667, 1.0, 0.1153], ["Si", 0.8333, 0.3333, 0.1153], ["Si", 0.0, 0.6667, 0.1153], ["Si", 0.0, 0.1667, 0.1153], ["C", 0.1667, 0.6667, 0.1298], ["C", 0.3333, 0.0, 0.1298], ["C", 0.1667, 0.1667, 0.1298], ["C", 0.3333, 0.5, 0.1298], ["C", 0.5, 0.8333, 0.1298], ["C", 0.5, 0.3333, 0.1298], ["C", 0.6667, 0.6667, 0.1298], ["C", 0.8333, 0.0, 0.1298], ["C", 0.6667, 0.1667, 0.1298], ["C", 0.8333, 0.5, 0.1298], ["C", 0.0, 0.8333, 0.1298], ["C", 0.0, 0.3333, 0.1298], ["Si", 0.1667, 0.6667, 0.173], ["Si", 0.3333, 0.0, 0.173], ["Si", 0.1667, 0.1667, 0.173], ["Si", 0.3333, 0.5, 0.173], ["Si", 0.5, 0.8333, 0.173], ["Si", 0.5, 0.3333, 0.173], ["Si", 0.6667, 0.6667, 0.173], ["Si", 0.8333, 0.0, 0.173], ["Si", 0.6667, 0.1667, 0.173], ["Si", 0.8333, 0.5, 0.173], ["Si", 0.0, 0.8333, 0.173], ["Si", 0.0, 0.3333, 0.173], ["C", 1.0, 0.5, 0.1873], ["C", 0.1667, 0.8333, 0.1873], ["C", 0.0, 0.0, 0.1873], ["C", 0.1667, 0.3333, 0.1873], ["C", 0.3333, 0.6667, 0.1873], ["C", 0.3333, 0.1667, 0.1873], ["C", 0.5, 0.5, 0.1873], ["C", 0.6667, 0.8333, 0.1873], ["C", 0.5, 1.0, 0.1873], ["C", 0.6667, 0.3333, 0.1873], ["C", 0.8333, 0.6667, 0.1873], ["C", 0.8333, 0.1667, 0.1873], ["Si", 1.0, 0.5, 0.2307], ["Si", 0.1667, 0.8333, 0.2307], ["Si", 0.0, 0.0, 0.2307], ["Si", 0.1667, 0.3333, 0.2307], ["Si", 0.3333, 0.6667, 0.2307], ["Si", 0.3333, 0.1667, 0.2307], ["Si", 0.5, 0.5, 0.2307], ["Si", 0.6667, 0.8333, 0.2307], ["Si", 0.5, 1.0, 0.2307], ["Si", 0.6667, 0.3333, 0.2307], ["Si", 0.8333, 0.6667, 0.2307], ["Si", 0.8333, 0.1667, 0.2307], ["C", 0.1667, 0.6667, 0.2451], ["C", 0.3333, 0.0, 0.2451], ["C", 0.1667, 0.1667, 0.2451], ["C", 0.3333, 0.5, 0.2451], ["C", 0.5, 0.8333, 0.2451], ["C", 0.5, 0.3333, 0.2451], ["C", 0.6667, 0.6667, 0.2451], ["C", 0.8333, 0.0, 0.2451], ["C", 0.6667, 0.1667, 0.2451], ["C", 0.8333, 0.5, 0.2451], ["C", 0.0, 0.8333, 0.2451], ["C", 0.0, 0.3333, 0.2451], ["H", 0.1667, 0.6667, 0.2696], ["H", 0.3333, 0.0, 0.2696], ["H", 0.1667, 0.1667, 0.2696], ["H", 0.3333, 0.5, 0.2696], ["H", 0.5, 0.8333, 0.2696], ["H", 0.5, 0.3333, 0.2696], ["H", 0.6667, 0.6667, 0.2696], ["H", 0.8333, 0.0, 0.2696], ["H", 0.6667, 0.1667, 0.2696], ["H", 0.8333, 0.5, 0.2696], ["H", 0.0, 0.8333, 0.2696], ["H", 0.0, 0.3333, 0.2696], ["O", 0.4994, 0.1306, 0.9087], ["Ti", 0.9431, 0.6457, 0.8012], ["O", 0.8285, 0.1749, 0.6671], ["O", 0.4878, 0.389, 0.9027], ["Ti", 0.7562, 0.1378, 0.7495], ["O", 0.3719, 0.9244, 0.7166], ["O", 0.3481, 0.1636, 0.9637], ["O", 0.0874, 0.0216, 0.7752], ["O", 0.9667, 0.0506, 0.8981], ["O", 0.7859, 0.7594, 0.9113], ["O", 0.1124, 0.5453, 0.9096], ["Ti", 0.6767, 0.5889, 0.7003], ["O", 0.6261, 0.141, 0.7761], ["O", 0.787, 0.978, 0.7671], ["Ti", 0.8449, 0.6865, 0.8741], ["Ti", 0.8845, 0.1401, 0.8159], ["O", 0.988, 0.0581, 0.7223], ["O", 0.3275, 0.0066, 0.7929], ["O", 0.5337, 0.5227, 0.6675], ["In", 0.0159, 0.6907, 0.6957], ["O", 0.8077, 0.5139, 0.7104], ["O", 0.8286, 0.6493, 0.962], ["O", 0.0286, 0.811, 0.8879], ["In", 0.6806, 0.1472, 0.9314], ["O", 0.9053, 0.2979, 0.7257], ["O", 0.3255, 0.1685, 0.6652], ["In", 0.2509, 0.8436, 0.7571], ["In", 0.45, 0.1468, 0.7], ["O", 0.482, 0.6723, 0.8374], ["O", 0.4347, 0.8334, 0.7802], ["Ti", 0.1699, 0.0218, 0.813], ["O", 0.7957, 0.5127, 0.8935], ["In", 0.4568, 0.3008, 0.858], ["Ti", 0.6418, 0.7993, 0.9229], ["O", 0.9118, 0.246, 0.7814], ["In", 0.3167, 0.3077, 0.9341], ["O", 0.093, 0.8362, 0.8236], ["O", 0.6474, 0.9698, 0.7185], ["O", 0.4948, 0.0025, 0.6642], ["In", 0.9516, 0.4503, 0.8699], ["O", 0.4944, 0.0051, 0.9619], ["Ti", 0.3506, 0.0223, 0.9319], ["O", 0.5513, 0.2003, 0.8301], ["Ti", 0.4991, 0.0252, 0.811], ["O", 0.0113, 0.0753, 0.8254], ["O", 0.4189, 0.9035, 0.8453], ["Ti", 0.9442, 0.9142, 0.7506], ["O", 0.4221, 0.3114, 0.7833], ["O", 0.8353, 0.6846, 0.6661], ["O", 0.2109, 0.0624, 0.9162], ["In", 0.5971, 0.8705, 0.8607], ["O", 0.84, 0.4706, 0.7822], ["O", 0.16, 0.3272, 0.9632], ["O", 0.3311, 0.2152, 0.7268], ["Ti", 0.6449, 0.6496, 0.8158], ["In", 0.2097, 0.8223, 0.8632], ["In", 0.8214, 0.9824, 0.6899], ["O", 0.7542, 0.771, 0.7205], ["O", 0.1746, 0.8316, 0.9626], ["In", 0.6738, 0.4907, 0.9331], ["O", 0.6556, 0.8315, 0.9634], ["O", 0.1639, 0.8365, 0.6657], ["O", 0.5337, 0.617, 0.781], ["Ti", 0.2523, 0.5416, 0.699], ["O", 0.0076, 0.0256, 0.6645], ["O", 0.6736, 0.3238, 0.9607], ["In", 0.5895, 0.7922, 0.7529], ["O", 0.6902, 0.0222, 0.826], ["Ti", 0.4762, 0.8618, 0.6935], ["O", 0.4258, 0.6898, 0.7171], ["In", 0.175, 0.1958, 0.6954], ["O", 0.4778, 0.6802, 0.9033], ["O", 0.9581, 0.2804, 0.8465], ["O", 0.6572, 0.3193, 0.6653], ["Ti", 0.0296, 0.3595, 0.9337], ["In", 0.6249, 0.3397, 0.7908], ["O", 0.3361, 0.6859, 0.665], ["O", 0.875, 0.2967, 0.9081], ["O", 0.6407, 0.8427, 0.6646], ["In", 0.3141, 0.5381, 0.8757], ["O", 0.2568, 0.1014, 0.8504], ["In", 0.1069, 0.1954, 0.8658], ["O", 0.3249, 0.6716, 0.9624], ["O", 0.9949, 0.9854, 0.9607], ["O", 0.5459, 0.4899, 0.7297], ["O", 0.1804, 0.3637, 0.6662], ["O", 0.7499, 0.7645, 0.8512], ["Ti", 0.0059, 0.9399, 0.9197], ["O", 0.4964, 0.4865, 0.9613], ["O", 0.1707, 0.346, 0.9063], ["O", 0.8295, 0.7267, 0.7915], ["Ti", 0.3804, 0.3972, 0.7537], ["O", 0.246, 0.4622, 0.7779], ["O", 0.1866, 0.609, 0.851], ["Ti", 0.8043, 0.3447, 0.6953], ["O", 0.6512, 0.2156, 0.7193], ["O", 0.1214, 0.6511, 0.7842], ["In", 0.3139, 0.6386, 0.8065], ["O", 0.9084, 0.5895, 0.8422], ["O", 0.2868, 0.8377, 0.9104], ["In", 0.0564, 0.445, 0.7592], ["O", 0.048, 0.8148, 0.7369], ["O", 0.1366, 0.5951, 0.7197], ["O", 0.0284, 0.5052, 0.9628], ["O", 0.3005, 0.37, 0.8509], ["O", 0.8577, 0.192, 0.9617], ["O", 0.6684, 0.9657, 0.9044], ["Ti", 0.1943, 0.6897, 0.9392], ["O", 0.2322, 0.3939, 0.7227], ["O", 0.9796, 0.4941, 0.6665], ["O", 0.6142, 0.4794, 0.8288]]}, "structure_after_r2scan": {"lattice_angstrom": [[9.228, 5.328, 0.0], [-9.228, 5.328, 0.0], [0.0, 0.0, 43.659]], "sites_fractional": [["Si", 0.9948, 0.4976, 0.628], ["Si", 0.1657, 0.8349, 0.6288], ["Si", 0.0018, 0.0045, 0.6271], ["Si", 0.1699, 0.3408, 0.6282], ["Si", 0.3329, 0.67, 0.6269], ["Si", 0.3329, 0.168, 0.6275], ["Si", 0.5065, 0.5049, 0.6294], ["Si", 0.6615, 0.8347, 0.6271], ["Si", 0.4989, 0.0017, 0.627], ["Si", 0.6643, 0.3322, 0.6274], ["Si", 0.834, 0.6709, 0.6282], ["Si", 0.8321, 0.168, 0.6293], ["C", 0.1635, 0.6658, 0.6142], ["C", 0.3324, 0.0012, 0.6135], ["C", 0.168, 0.1719, 0.6136], ["C", 0.3377, 0.5046, 0.6142], ["C", 0.4975, 0.8352, 0.6126], ["C", 0.4996, 0.3354, 0.6139], ["C", 0.6678, 0.6709, 0.6136], ["C", 0.8318, 0.0013, 0.6141], ["C", 0.6667, 0.1672, 0.6134], ["C", 0.831, 0.5014, 0.6136], ["C", 0.0008, 0.8365, 0.6136], ["C", 0.9995, 0.3338, 0.6141], ["Si", 0.1657, 0.6662, 0.5704], ["Si", 0.333, 1.0, 0.5702], ["Si", 0.1671, 0.1678, 0.5702], ["Si", 0.3344, 0.5007, 0.5705], ["Si", 0.4994, 0.8335, 0.5697], ["Si", 0.4999, 0.3339, 0.5704], ["Si", 0.6669, 0.6673, 0.5703], ["Si", 0.8328, 0.0002, 0.5704], ["Si", 0.6668, 0.1666, 0.5702], ["Si", 0.8328, 0.5002, 0.5703], ["Si", 0.0001, 0.8337, 0.5703], ["Si", 0.9996, 0.3331, 0.5705], ["C", 0.1667, 0.5, 0.5557], ["C", 0.3333, 0.8333, 0.5557], ["C", 0.1667, 1.0, 0.5557], ["C", 0.3333, 0.3333, 0.5557], ["C", 0.5, 0.6667, 0.5557], ["C", 0.5, 0.1667, 0.5557], ["C", 0.6667, 0.5, 0.5557], ["C", 0.8333, 0.8333, 0.5557], ["C", 0.6667, 1.0, 0.5557], ["C", 0.8333, 0.3333, 0.5557], ["C", 0.0, 0.6667, 0.5557], ["C", 0.0, 0.1667, 0.5557], ["Si", 0.1667, 0.5, 0.5124], ["Si", 0.3333, 0.8333, 0.5124], ["Si", 0.1667, 1.0, 0.5124], ["Si", 0.3333, 0.3333, 0.5124], ["Si", 0.5, 0.6667, 0.5124], ["Si", 0.5, 0.1667, 0.5124], ["Si", 0.6667, 0.5, 0.5124], ["Si", 0.8333, 0.8333, 0.5124], ["Si", 0.6667, 1.0, 0.5124], ["Si", 0.8333, 0.3333, 0.5124], ["Si", 0.0, 0.6667, 0.5124], ["Si", 0.0, 0.1667, 0.5124], ["C", 0.1667, 0.6667, 0.4979], ["C", 0.3333, 0.0, 0.4979], ["C", 0.1667, 0.1667, 0.4979], ["C", 0.3333, 0.5, 0.4979], ["C", 0.5, 0.8333, 0.4979], ["C", 0.5, 0.3333, 0.4979], ["C", 0.6667, 0.6667, 0.4979], ["C", 0.8333, 0.0, 0.4979], ["C", 0.6667, 0.1667, 0.4979], ["C", 0.8333, 0.5, 0.4979], ["C", 0.0, 0.8333, 0.4979], ["C", 0.0, 0.3333, 0.4979], ["Si", 0.1667, 0.6667, 0.4547], ["Si", 0.3333, 0.0, 0.4547], ["Si", 0.1667, 0.1667, 0.4547], ["Si", 0.3333, 0.5, 0.4547], ["Si", 0.5, 0.8333, 0.4547], ["Si", 0.5, 0.3333, 0.4547], ["Si", 0.6667, 0.6667, 0.4547], ["Si", 0.8333, 0.0, 0.4547], ["Si", 0.6667, 0.1667, 0.4547], ["Si", 0.8333, 0.5, 0.4547], ["Si", 0.0, 0.8333, 0.4547], ["Si", 0.0, 0.3333, 0.4547], ["C", 1.0, 0.5, 0.4404], ["C", 0.1667, 0.8333, 0.4404], ["C", 0.0, 0.0, 0.4404], ["C", 0.1667, 0.3333, 0.4404], ["C", 0.3333, 0.6667, 0.4404], ["C", 0.3333, 0.1667, 0.4404], ["C", 0.5, 0.5, 0.4404], ["C", 0.6667, 0.8333, 0.4404], ["C", 0.5, 1.0, 0.4404], ["C", 0.6667, 0.3333, 0.4404], ["C", 0.8333, 0.6667, 0.4404], ["C", 0.8333, 0.1667, 0.4404], ["Si", 1.0, 0.5, 0.397], ["Si", 0.1667, 0.8333, 0.397], ["Si", 0.0, 0.0, 0.397], ["Si", 0.1667, 0.3333, 0.397], ["Si", 0.3333, 0.6667, 0.397], ["Si", 0.3333, 0.1667, 0.397], ["Si", 0.5, 0.5, 0.397], ["Si", 0.6667, 0.8333, 0.397], ["Si", 0.5, 1.0, 0.397], ["Si", 0.6667, 0.3333, 0.397], ["Si", 0.8333, 0.6667, 0.397], ["Si", 0.8333, 0.1667, 0.397], ["C", 0.1667, 0.6667, 0.3826], ["C", 0.3333, 0.0, 0.3826], ["C", 0.1667, 0.1667, 0.3826], ["C", 0.3333, 0.5, 0.3826], ["C", 0.5, 0.8333, 0.3826], ["C", 0.5, 0.3333, 0.3826], ["C", 0.6667, 0.6667, 0.3826], ["C", 0.8333, 0.0, 0.3826], ["C", 0.6667, 0.1667, 0.3826], ["C", 0.8333, 0.5, 0.3826], ["C", 0.0, 0.8333, 0.3826], ["C", 0.0, 0.3333, 0.3826], ["H", 0.1667, 0.6667, 0.3581], ["H", 0.3333, 0.0, 0.3581], ["H", 0.1667, 0.1667, 0.3581], ["H", 0.3333, 0.5, 0.3581], ["H", 0.5, 0.8333, 0.3581], ["H", 0.5, 0.3333, 0.3581], ["H", 0.6667, 0.6667, 0.3581], ["H", 0.8333, 0.0, 0.3581], ["H", 0.6667, 0.1667, 0.3581], ["H", 0.8333, 0.5, 0.3581], ["H", 0.0, 0.8333, 0.3581], ["H", 0.0, 0.3333, 0.3581], ["Si", 0.0016, 0.4982, 0.0007], ["Si", 0.1667, 0.8314, 0.0007], ["Si", 0.9976, 0.9938, 0.9982], ["Si", 0.1645, 0.3309, 0.0008], ["Si", 0.3338, 0.666, 0.0007], ["Si", 0.3347, 0.1635, 0.0011], ["Si", 0.4981, 0.497, 0.9993], ["Si", 0.665, 0.8325, 0.0011], ["Si", 0.4991, 0.9991, 0.9992], ["Si", 0.6671, 0.3305, 0.9978], ["Si", 0.8349, 0.6644, 0.9983], ["Si", 0.8361, 0.1683, 0.9989], ["C", 0.1669, 0.6654, 0.0148], ["C", 0.3333, 0.9973, 0.0147], ["C", 0.1655, 0.1634, 0.0134], ["C", 0.3326, 0.4983, 0.014], ["C", 0.4985, 0.833, 0.0146], ["C", 0.5014, 0.332, 0.0139], ["C", 0.6666, 0.6646, 0.0135], ["C", 0.8346, 0.0004, 0.0133], ["C", 0.6673, 0.1649, 0.0131], ["C", 0.8331, 0.497, 0.0134], ["C", 0.9999, 0.8308, 0.0139], ["C", 1.0, 0.3319, 0.0148], ["Si", 0.1665, 0.6665, 0.0579], ["Si", 0.3334, 0.9993, 0.0578], ["Si", 0.166, 0.1656, 0.0573], ["Si", 0.3333, 0.4998, 0.0576], ["Si", 0.4994, 0.8335, 0.0577], ["Si", 0.5008, 0.3334, 0.0573], ["Si", 0.6667, 0.6659, 0.0571], ["Si", 0.8339, 0.0005, 0.0571], ["Si", 0.6668, 0.1664, 0.057], ["Si", 0.8329, 0.4992, 0.057], ["Si", 0.9997, 0.8328, 0.0573], ["Si", 0.9996, 0.3328, 0.0578], ["C", 0.1667, 0.5, 0.072], ["C", 0.3333, 0.8333, 0.072], ["C", 0.1667, 1.0, 0.072], ["C", 0.3333, 0.3333, 0.072], ["C", 0.5, 0.6667, 0.072], ["C", 0.5, 0.1667, 0.072], ["C", 0.6667, 0.5, 0.072], ["C", 0.8333, 0.8333, 0.072], ["C", 0.6667, 1.0, 0.072], ["C", 0.8333, 0.3333, 0.072], ["C", 0.0, 0.6667, 0.072], ["C", 0.0, 0.1667, 0.072], ["Si", 0.1667, 0.5, 0.1153], ["Si", 0.3333, 0.8333, 0.1153], ["Si", 0.1667, 1.0, 0.1153], ["Si", 0.3333, 0.3333, 0.1153], ["Si", 0.5, 0.6667, 0.1153], ["Si", 0.5, 0.1667, 0.1153], ["Si", 0.6667, 0.5, 0.1153], ["Si", 0.8333, 0.8333, 0.1153], ["Si", 0.6667, 1.0, 0.1153], ["Si", 0.8333, 0.3333, 0.1153], ["Si", 0.0, 0.6667, 0.1153], ["Si", 0.0, 0.1667, 0.1153], ["C", 0.1667, 0.6667, 0.1298], ["C", 0.3333, 0.0, 0.1298], ["C", 0.1667, 0.1667, 0.1298], ["C", 0.3333, 0.5, 0.1298], ["C", 0.5, 0.8333, 0.1298], ["C", 0.5, 0.3333, 0.1298], ["C", 0.6667, 0.6667, 0.1298], ["C", 0.8333, 0.0, 0.1298], ["C", 0.6667, 0.1667, 0.1298], ["C", 0.8333, 0.5, 0.1298], ["C", 0.0, 0.8333, 0.1298], ["C", 0.0, 0.3333, 0.1298], ["Si", 0.1667, 0.6667, 0.173], ["Si", 0.3333, 0.0, 0.173], ["Si", 0.1667, 0.1667, 0.173], ["Si", 0.3333, 0.5, 0.173], ["Si", 0.5, 0.8333, 0.173], ["Si", 0.5, 0.3333, 0.173], ["Si", 0.6667, 0.6667, 0.173], ["Si", 0.8333, 0.0, 0.173], ["Si", 0.6667, 0.1667, 0.173], ["Si", 0.8333, 0.5, 0.173], ["Si", 0.0, 0.8333, 0.173], ["Si", 0.0, 0.3333, 0.173], ["C", 1.0, 0.5, 0.1873], ["C", 0.1667, 0.8333, 0.1873], ["C", 0.0, 0.0, 0.1873], ["C", 0.1667, 0.3333, 0.1873], ["C", 0.3333, 0.6667, 0.1873], ["C", 0.3333, 0.1667, 0.1873], ["C", 0.5, 0.5, 0.1873], ["C", 0.6667, 0.8333, 0.1873], ["C", 0.5, 1.0, 0.1873], ["C", 0.6667, 0.3333, 0.1873], ["C", 0.8333, 0.6667, 0.1873], ["C", 0.8333, 0.1667, 0.1873], ["Si", 1.0, 0.5, 0.2307], ["Si", 0.1667, 0.8333, 0.2307], ["Si", 0.0, 0.0, 0.2307], ["Si", 0.1667, 0.3333, 0.2307], ["Si", 0.3333, 0.6667, 0.2307], ["Si", 0.3333, 0.1667, 0.2307], ["Si", 0.5, 0.5, 0.2307], ["Si", 0.6667, 0.8333, 0.2307], ["Si", 0.5, 1.0, 0.2307], ["Si", 0.6667, 0.3333, 0.2307], ["Si", 0.8333, 0.6667, 0.2307], ["Si", 0.8333, 0.1667, 0.2307], ["C", 0.1667, 0.6667, 0.2451], ["C", 0.3333, 0.0, 0.2451], ["C", 0.1667, 0.1667, 0.2451], ["C", 0.3333, 0.5, 0.2451], ["C", 0.5, 0.8333, 0.2451], ["C", 0.5, 0.3333, 0.2451], ["C", 0.6667, 0.6667, 0.2451], ["C", 0.8333, 0.0, 0.2451], ["C", 0.6667, 0.1667, 0.2451], ["C", 0.8333, 0.5, 0.2451], ["C", 0.0, 0.8333, 0.2451], ["C", 0.0, 0.3333, 0.2451], ["H", 0.1667, 0.6667, 0.2696], ["H", 0.3333, 0.0, 0.2696], ["H", 0.1667, 0.1667, 0.2696], ["H", 0.3333, 0.5, 0.2696], ["H", 0.5, 0.8333, 0.2696], ["H", 0.5, 0.3333, 0.2696], ["H", 0.6667, 0.6667, 0.2696], ["H", 0.8333, 0.0, 0.2696], ["H", 0.6667, 0.1667, 0.2696], ["H", 0.8333, 0.5, 0.2696], ["H", 0.0, 0.8333, 0.2696], ["H", 0.0, 0.3333, 0.2696], ["O", 0.4814, 0.1237, 0.9064], ["Ti", 0.9359, 0.5594, 0.8032], ["O", 0.8276, 0.169, 0.6673], ["O", 0.4509, 0.3765, 0.9027], ["Ti", 0.7276, 0.1281, 0.7457], ["O", 0.3784, 0.9011, 0.7173], ["O", 0.3362, 0.152, 0.9636], ["O", 0.0986, 0.99, 0.776], ["O", 0.9366, 0.9882, 0.898], ["O", 0.7426, 0.7367, 0.9161], ["O", 0.1148, 0.5278, 0.9109], ["Ti", 0.6721, 0.5675, 0.6989], ["O", 0.5974, 0.0823, 0.776], ["O", 0.8042, 0.8826, 0.7756], ["Ti", 0.8456, 0.6185, 0.8696], ["Ti", 0.8557, 0.0348, 0.8089], ["O", 0.9917, 0.043, 0.7236], ["O", 0.2984, 0.9257, 0.7933], ["O", 0.5306, 0.5174, 0.6667], ["In", 0.0162, 0.6774, 0.694], ["O", 0.8088, 0.4995, 0.7099], ["O", 0.8403, 0.6605, 0.9612], ["O", 0.0038, 0.7543, 0.8928], ["In", 0.6696, 0.1449, 0.9299], ["O", 0.8988, 0.2881, 0.7252], ["O", 0.3271, 0.1643, 0.6651], ["In", 0.2391, 0.7752, 0.7545], ["In", 0.4339, 0.1157, 0.6998], ["O", 0.4792, 0.6096, 0.8376], ["O", 0.4255, 0.7723, 0.7793], ["Ti", 0.1392, 0.9428, 0.8148], ["O", 0.7458, 0.4776, 0.8949], ["In", 0.441, 0.2231, 0.8655], ["Ti", 0.6066, 0.7855, 0.9251], ["O", 0.8859, 0.1584, 0.7759], ["In", 0.2855, 0.276, 0.9345], ["O", 0.0619, 0.7539, 0.8265], ["O", 0.66, 0.9548, 0.7231], ["O", 0.4943, 0.9932, 0.6651], ["In", 0.9778, 0.3713, 0.8636], ["O", 0.4915, 0.0055, 0.9612], ["Ti", 0.3302, 0.0039, 0.9324], ["O", 0.5263, 0.1203, 0.8332], ["Ti", 0.4706, 0.9526, 0.81], ["O", 0.9881, 0.9828, 0.8271], ["O", 0.3878, 0.8238, 0.8436], ["Ti", 0.9589, 0.8944, 0.7497], ["O", 0.4429, 0.2719, 0.7798], ["O", 0.8359, 0.6742, 0.6657], ["O", 0.1908, 0.0311, 0.916], ["In", 0.5737, 0.813, 0.8616], ["O", 0.8344, 0.3772, 0.7874], ["O", 0.1547, 0.3273, 0.9628], ["O", 0.32, 0.1899, 0.7263], ["Ti", 0.631, 0.5769, 0.8177], ["In", 0.2044, 0.8049, 0.867], ["In", 0.8248, 0.97, 0.6912], ["O", 0.7526, 0.7493, 0.719], ["O", 0.1762, 0.8274, 0.9624], ["In", 0.6587, 0.5014, 0.9346], ["O", 0.6522, 0.8397, 0.9644], ["O", 0.166, 0.8345, 0.6659], ["O", 0.5279, 0.5644, 0.7811], ["Ti", 0.2601, 0.5304, 0.6992], ["O", 0.0071, 0.0208, 0.6646], ["O", 0.6668, 0.3273, 0.9599], ["In", 0.5975, 0.7495, 0.7543], ["O", 0.6661, 0.9432, 0.8228], ["Ti", 0.48, 0.8427, 0.6927], ["O", 0.4374, 0.6746, 0.7163], ["In", 0.1738, 0.1873, 0.6944], ["O", 0.4557, 0.663, 0.8995], ["O", 0.9375, 0.1852, 0.8409], ["O", 0.6596, 0.3173, 0.665], ["Ti", 0.0192, 0.3477, 0.9327], ["In", 0.6198, 0.2787, 0.7987], ["O", 0.3397, 0.6806, 0.6652], ["O", 0.8662, 0.2807, 0.9054], ["O", 0.6426, 0.8415, 0.665], ["In", 0.3364, 0.469, 0.8751], ["O", 0.242, 0.0126, 0.8515], ["In", 0.0775, 0.1252, 0.8657], ["O", 0.3289, 0.6687, 0.9625], ["O", 0.9896, 0.978, 0.9608], ["O", 0.5376, 0.4661, 0.727], ["O", 0.1834, 0.3591, 0.6661], ["O", 0.7448, 0.6961, 0.8506], ["Ti", 0.9606, 0.8793, 0.9231], ["O", 0.4858, 0.4856, 0.9617], ["O", 0.1339, 0.2993, 0.9042], ["O", 0.8051, 0.6127, 0.7952], ["Ti", 0.3848, 0.3588, 0.7552], ["O", 0.2421, 0.3909, 0.781], ["O", 0.1884, 0.5138, 0.8495], ["Ti", 0.8071, 0.3374, 0.693], ["O", 0.6424, 0.202, 0.7183], ["O", 0.1122, 0.5791, 0.7826], ["In", 0.3092, 0.5791, 0.8073], ["O", 0.8993, 0.5002, 0.8453], ["O", 0.2857, 0.8247, 0.9115], ["In", 0.057, 0.3681, 0.7597], ["O", 0.0489, 0.7839, 0.7364], ["O", 0.1524, 0.5941, 0.7179], ["O", 0.0244, 0.5016, 0.9628], ["O", 0.2815, 0.2766, 0.8519], ["O", 0.8499, 0.1916, 0.9609], ["O", 0.6444, 0.9475, 0.9039], ["Ti", 0.1884, 0.6713, 0.9398], ["O", 0.2203, 0.3761, 0.7238], ["O", 0.9761, 0.4836, 0.666], ["O", 0.5895, 0.4055, 0.8339]]}, "definitions": "The barrier for holes is the channel's valence edge less the insulator's, and that for electrons is the insulator's conduction edge less the channel's. By our own rule, the glass's valence edge passes over one filled level for every 20 anions, which in oxides usually puts it 0.2 to 0.7 eV under the highest, and with nitrogen can put it further. Its conduction edge passes over up to as many empty levels that are spread over fewer than ten atoms.", "run_times": ["r²SCAN and HSE06 on the channel's crystal (8 atoms): 8 s on 16 vCPUs (Intel Xeon).", "melt, quench and vibrations of the glass with PET-MAD, 6 runs (110 atoms): 2,303 to 4,123 s each on 4 vCPUs (AMD EPYC).", "r²SCAN relaxation of the glass in the DFT code, 6 runs (110 atoms): 194 to 642 s each on 16 vCPUs (AMD EPYC).", "levels of the glass in the DFT code, once with HSE06 and twice with dielectric-dependent PBE0, 6 runs (110 atoms): 297 to 494 s each on 16 vCPUs (AMD EPYC).", "melt and quench of the insulator on the channel with PET-MAD, 10 runs (279 atoms): 996 to 2,407 s each on 16 vCPUs (AMD EPYC, Intel Xeon).", "r²SCAN relaxation of the stack in the DFT code, 10 runs (375 atoms): 235 to 937 s each on 16 vCPUs (Intel Xeon)."]}